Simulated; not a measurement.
{"formula": "Sr2Pt3Ga4Ge", "space_group": "P-4m2", "property": "Bader charges", "method": {"name": "r²SCAN, with Bader's analysis of the density", "program": "our DFT code", "known_error": "In our tests on over 100 crystals, our DFT code's and VASP's mean charges of an element differed by 0.01 e in the median, and by about 0.3 e at most, in perchlorates, where our DFT code's match a calculation with all the electrons."}, "notes": ["Sites are numbered by element in the order of the structure's list, and are given only where an element's atoms differ by 0.05 e or more.", "A Bader charge is not an oxidation state: in a salt it's usually smaller, and in an alloy it also counts how the atoms share the space.", "Our own script averages the atoms' charges, and gives any maximum of the density on a bond between two like atoms of a non-metal or metalloid to those atoms.", "Electrons between the atoms, as in an electride, count as an atom's unless the density has a maximum there.", "The values leave out spin–orbit coupling."], "values": {"mean_charges_e": {"Sr": 1.43, "Pt": -1.35, "Ga": 0.39, "Ge": -0.39}, "charges_of_unlike_sites_e": {"Pt1": -1.16, "Pt2": -1.44, "Ga1": 0.49, "Ga2": 0.49, "Ga3": 0.29}, "mean_basin_volumes_Å3": {"Sr": 18.1, "Pt": 26.9, "Ga": 15.7, "Ge": 21.4}}, "structure": {"cell": {"a": 4.384, "c": 10.447}, "sites": [["Sr", "2g", 0, 0.5, 0.2494], ["Pt", "1a", 0, 0, 0], ["Pt", "2g", 0, 0.5, 0.6244], ["Ga", "1c", 0.5, 0.5, 0.5], ["Ga", "1d", 0, 0, 0.5], ["Ga", "2g", 0, 0.5, 0.865], ["Ge", "1b", 0.5, 0.5, 0]], "relaxed_in": "r²SCAN", "starting_structure": "a calculated one from the Alexandria database"}, "ground_state": {"method": "r²SCAN", "program": "our DFT code", "energy_above_hull_meV_per_atom": 38, "magnetic_order": "none"}, "run_times": {"this_property": ["Our DFT code, r²SCAN single point with Bader charges (10 atoms, 432 k-points): 34 s on 4 vCPUs (AMD EPYC)."]}}